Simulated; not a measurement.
{"formula": "Hf6IrIn2", "space_group": "P-62m", "property": "orbital make-up of the electronic states", "method": {"name": "r²SCAN, with Löwdin's projections of the states", "program": "our DFT code", "known_error": "In our tests on 61 crystals, our DFT code and VASP agreed within 0.05 eV on a centre and 1 point on a share nine times in ten, but another choice of orbitals often changes a share by 10 to 60% of itself, and typically moves a centre by 0.1 eV, or by 0.3 for an early metal's d and 0.7 for a metal's p."}, "notes": ["Our DFT code projects the states on free atoms' orbitals, made orthogonal by Löwdin's method, and our own script averages over energy, so counts and shares are approximate.", "A shell's centre is the mean energy of the middle 80% of its filled states, over all its element's atoms, and its marks are the means around their 10% and 90% points. Its count includes its share of the bonds, so a formally empty shell has one too.", "Energies are from the Fermi level, and states are counted down to −12 eV, or −17 for Hf 5d, In 5s and In 5p. A shell may have gaps between its marks, so its centre is a mean and needn't be a level. Weight in a distant band can pull a mark far out, and the centre too.", "Densities of states are of both spins, and are converged to about 5%, except beside narrow peaks and in dips. Those at the Fermi level are averaged over about 0.1 eV, so beside a steep edge they take in its tail.", "The rest of the states lies in shells that aren't named, such as most elements' outer s, or in no orbital, as between the atoms. Most metals' empty p shells aren't projected on, so their neighbours' counts and shares take in part of that weight.", "These states are calculated without spin–orbit coupling, which would split Hf 5d, In 5p and Ir 5d."], "structure": {"cell": {"a": 8.077, "c": 3.402}, "sites": [["Hf", "3f", 0.3886, 0, 0], ["Hf", "3g", 0.7464, 0, 0.5], ["Ir", "1a", 0, 0, 0], ["In", "2d", "1/3", "2/3", 0.5]], "relaxed_in": "r²SCAN", "starting_structure": "a calculated one from the Alexandria database"}, "values": {"filled_shells": {"Hf 5d": {"electrons_per_atom": 3.0, "centre_eV": -1.74, "lower_mark_eV": -4.6, "upper_mark_eV": -0.2}, "Ir 5d": {"electrons_per_atom": 7.8, "centre_eV": -3.6, "lower_mark_eV": -4.5, "upper_mark_eV": -1.9}, "In 5s": {"electrons_per_atom": 1.1, "centre_eV": -6.04, "lower_mark_eV": -7.8, "upper_mark_eV": -2.6}, "In 5p": {"electrons_per_atom": 2.5, "centre_eV": -2.41, "lower_mark_eV": -5.5, "upper_mark_eV": -0.6}}, "states_at_the_fermi_level_per_eV_per_atom": 0.87, "mean_states_per_eV_per_atom_in_ranges_from_the_fermi_level": {"−1.5 to 0 eV": 0.99, "−0.3 to 0 eV": 1.09, "0 to 0.3 eV": 0.69, "0 to 1.5 eV": 0.62}, "shares_at_the_fermi_level_percent": {"Hf 5d": 80, "In 5p": 5, "Ir 5d": 4, "the rest": 10}, "states_at_the_fermi_level_per_eV_per_atom_of_its_element": {"Hf 5d": 1.05, "Ir 5d": 0.34, "In 5s": 0.019, "In 5p": 0.2}}, "ground_state": {"method": "r²SCAN", "program": "our DFT code", "energy_above_hull_meV_per_atom": 7, "magnetic_order": "none"}, "notes_on_the_results": {"notes": ["Within 1.5 eV of the Fermi level the density of states, per eV and atom and averaged over about 0.1 eV, is highest (1.38) at −0.45 eV. It stays above half of that from −0.78 to +0.18 eV. Within 1.5 eV of the Fermi level it is lowest (0.57) at +0.45 eV."]}, "run_times": {"this_property": ["Our DFT code, r²SCAN single point with density of states (9 atoms, 250 k-points, 1,900-point k-mesh for the density of states): 46 s on 16 vCPUs (Intel Xeon)."]}}